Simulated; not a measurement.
{"formula": "CuSbS2", "space_group": "Pnma", "property": "a first look at the phonon spectrum and its stability", "method": {"name": "harmonic phonons in a learned potential, starting from the crystal as relaxed in r²SCAN+rVV10", "program": "the learned potential PET-OMAD", "settings": {"potential": "PET-OMAD"}, "run_in": "PET-OMAD", "by_quantity": ["standard entropy: PET-OMAD, harmonic, on a structure that the potential relaxed and DFT didn't, at 298 K", "heat capacity: PET-OMAD, harmonic, at constant volume, on a structure that the potential relaxed and DFT didn't, at 298 K", "highest phonon at Γ without LO–TO splitting: PET-OMAD, harmonic, on a structure that the potential relaxed and DFT didn't"], "in_general": "The potential, and not DFT, relaxes the crystal. Force constants come from moving each atom in a supercell. A potential has no electric fields or spins, so the LO–TO splitting is missing. In PET-MAD, 14 of 217 non-magnetic crystals known at room temperature have imaginary modes, and nine in ten of the stable ones' entropies lie within 8% of measured ones (CRC Handbook; Robie and Hemingway, 1995). The potential gives the forces, and no DFT is run. Our own scripts relax the crystal, and find the force constants and frequencies at the calculated wavevectors. phonopy interpolates, and the scripts sum over its modes.", "caveats": ["The potential has no electric fields, so a polar insulator's LO–TO splitting is missing, and the top of its spectrum may be too low. PET-OMAD learned no dispersion forces, so the low modes that move whole layers, chains or molecules are unsure."]}, "notes": ["Harmonic phonons in the learned potential PET-OMAD, which learned PBEsol, from moving each atom in a supercell at least 14 Å across. The potential itself relaxed the crystal, to 20.02 Å³ per atom, and every value here is for that structure, which DFT didn't relax. The potential has no electric fields, so a polar insulator's LO–TO splitting is missing, and the top of its spectrum may be too low. PET-OMAD learned no dispersion forces, so the low modes that move whole layers, chains or molecules are unsure.", "Dispersion: every mode's frequency in cm⁻¹ along three lines from Γ, in the reciprocal axes of the conventional cell, up to the wave that doubles the primitive cell. A point with * is interpolated."], "values": {"has_no_imaginary_phonon_by_a_learned_potential": true, "lowest_optical_phonon_at_Γ_(negative_if_imaginary)_by_a_learned_potential_in_cm⁻¹": 34, "highest_phonon_at_Γ_without_the_LO_shift_by_a_learned_potential_in_cm⁻¹": 341, "lowest_phonon_among_the_waves_that_double_the_cell_(negative_if_imaginary)_by_a_learned_potential_in_cm⁻¹": 25, "most_imaginary_phonon_(negative_or_0_if_there_is_none)_by_a_learned_potential_in_cm⁻¹": 0, "top_of_the_phonon_spectrum_by_a_learned_potential_in_cm⁻¹": 341, "mean_phonon_frequency_by_a_learned_potential_in_cm⁻¹": 176, "ratio_of_the_lowest_phonon_gap's_upper_edge_to_its_lower_(1_if_there_is_no_gap)_by_a_learned_potential": 1.08, "zero-point_energy_by_a_learned_potential_in_meV_per_atom": 32.8, "vibrational_entropy_at_298_K_by_a_learned_potential_in_J/(K·mol_of_atoms)": 34.6, "harmonic_heat_capacity_at_298_K_by_a_learned_potential_in_J/(K·mol_of_atoms)": 23.1}, "structure": {"cell": {"a": 6.045, "b": 3.772, "c": 14.409}, "sites": [["Cu", "4c", 0.2458, 0.25, 0.1736], ["Sb", "4c", 0.2738, 0.25, 0.9364], ["S", "4c", 0.1216, 0.25, 0.3224], ["S", "4c", 0.378, 0.25, 0.5986]], "relaxed_in": "r²SCAN+rVV10", "starting_structure": "a measured one from the Crystallography Open Database"}, "notes_on_the_results": {"notes": ["Stability: no mode is imaginary at the wavevectors that were calculated, and the interpolation finds none between them, though it can miss a weak instability to a uniform strain.", "At Γ the optical modes are at 34, 38, 43, 43, 53, 62, 64, 65, 66, 69, 73, 78, 87, 102, 107, 127, 130, 131, 146, 148, 150, 174 (×2), 177, 186, 209, 209, 211, 226, 255, 258, 262, 262, 268, 268, 281, 285, 309, 312, 313, 315, 316, 321, 332 and 341 cm⁻¹. No mode elsewhere is higher.", "On the zone's boundary, where a wave doubles the cell, the lowest mode at each point is 25 cm⁻¹ at q = (0, 0, 1/2), 42 cm⁻¹ at q = (1/2, 0, 1/2), 43 cm⁻¹ at q = (1/2, 0, 0), 51 cm⁻¹ at q = (0, 1/2, 0), 54 cm⁻¹ at q = (0, 1/2, 1/2), 56 cm⁻¹ at q = (1/2, 1/2, 0) and 57 cm⁻¹ at q = (1/2, 1/2, 1/2). The softest has 64% of its kinetic energy on Sb, 20% on S and 16% on Cu, and moves the atoms mostly along b. Sb moves furthest. Here q is in the reciprocal axes of the conventional cell.", "Branches, with each element's share of their kinetic energy: 24 from 0 to 153 cm⁻¹ (45% Sb, 40% Cu, 15% S); 4 from 165 to 188 cm⁻¹ (73% S, 21% Cu); 20 from 208 to 341 cm⁻¹ (88% S). The widest gap between them spans 20 cm⁻¹. The lowest gap runs from 153 to 165 cm⁻¹, and the frequency of its upper edge is 1.08 times that of its lower edge.", "The mean frequency is 176 cm⁻¹. By element it is 124 for Cu, 102 for Sb and 240 for S. At 298 K the root-mean-square displacement along one axis, averaged over all directions, is 0.125 Å for Cu, 0.114 Å for Sb and 0.106 Å for S.", "The zero-point energy is 32.8 meV per atom, and the vibrational free energy, with it, is −24 meV per atom at 298 K, −161 at 600 K and −402 at 1000 K. At 298 K the entropy is 34.6 and the heat capacity at constant volume 23.1 J/(K·mol of atoms), which is 93% of 3R. These leave out anharmonicity, thermal expansion and any part of the electrons or spins.", "Along (ζ, 0, 0), ζ = 0: 0 (×3), 34, 38, 43, 43, 53, 62, 64, 65, 66, 69, 73, 78, 87, 102, 107, 127, 130, 131, 146, 148, 150, 174 (×2), 177, 186, 209 (×2), 211, 226, 255, 258, 262, 262, 268, 268, 281, 285, 309, 312, 313, 315, 316, 321, 332, 341; ζ = 1/4*: 19, 32, 33, 45, 48, 49, 60, 62, 63, 65, 66, 69, 69, 75, 76, 80, 91, 114, 120, 134, 137, 146, 149, 151, 175, 176, 181, 185, 208, 211, 214, 223, 255, 259, 265, 265, 270, 270, 278, 282, 309, 309, 313, 314, 318, 326, 332, 338; ζ = 1/2: 43 (×2), 45 (×2), 51 (×2), 65 (×2), 67 (×2), 72 (×2), 73 (×2), 75 (×2), 106 (×2), 128 (×2), 140 (×2), 153 (×2), 177 (×2), 183 (×2), 210 (×2), 218 (×2), 256 (×2), 272 (×2), 273 (×2), 274 (×2), 307 (×2), 313 (×2), 326 (×2), 333 (×2).", "Along (0, ζ, 0), ζ = 0: as above; ζ = 1/4*: 42, 43, 53, 53, 58, 62, 64, 73, 73, 75, 80, 82, 86 (×2), 88, 92, 108, 111, 128, 129, 129, 136, 141, 142, 166, 171, 175, 184, 224, 234, 236, 251, 258, 259, 266, 272, 279, 283, 287, 290, 302, 303, 312, 314, 315, 317, 323, 324; ζ = 1/2: 51 (×2), 56 (×2), 64 (×2), 70 (×2), 77 (×2), 82 (×2), 93 (×2), 102 (×2), 119 (×2), 125 (×2), 137 (×2), 146 (×2), 181 (×2), 184 (×2), 234 (×2), 246 (×2), 259 (×2), 269 (×2), 290 (×2), 294 (×2), 301 (×2), 315 (×2), 316 (×2), 319 (×2).", "Along (0, 0, ζ), ζ = 0: as above; ζ = 1/4*: 13, 14, 24, 31, 36, 40, 43, 59, 60, 62, 65, 67, 71, 72, 76, 84, 102, 104, 129, 130, 133, 143, 150, 151, 174, 176, 178, 187, 208, 210, 213, 224, 256, 258, 261, 261, 268, 268, 282, 284, 310, 312, 312, 315, 318, 321, 333, 339; ζ = 1/2: 25 (×2), 25 (×2), 41 (×2), 45 (×2), 63 (×2), 69 (×2), 70 (×2), 77 (×2), 102 (×2), 129 (×2), 139 (×2), 151 (×2), 175 (×2), 185 (×2), 209 (×2), 218 (×2), 259 (×2), 260 (×2), 268 (×2), 283 (×2), 311 (×2), 313 (×2), 320 (×2), 336 (×2)."]}, "run_times": {"this_calculation": ["The learned potential PET-OMAD, relaxation, and finite-displacement phonons in a supercell (256 atoms, 96 displacements): 71 s on 4 vCPUs (AMD EPYC).", "phonopy, phonon spectrum and thermal properties from given force constants (16 atoms): 2 s on 4 vCPUs (AMD EPYC).", "phonopy, phonon dispersion from given force constants (16 atoms): 1 s on 4 vCPUs (AMD EPYC).", "Together these used 4.9 vCPU-minutes."]}}